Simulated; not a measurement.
{"formula": "CuAlSe2", "space_group": "I-42d", "property": "phonon-limited carrier mobility", "of": {"carriers": "holes"}, "method": {"name": "Iterated Boltzmann equation with all phonons and electron–phonon matrix elements in PBEsol at the structure given, dipoles and quadrupoles included, on bands that our own script fitted to HSE06's, with spin–orbit coupling in the bands but not in the permittivities", "program": "ABINIT 10.8.3, and our DFT code for HSE06's bands", "known_error": "It leaves out defects, dopants and two-phonon scattering, and in our tests on ten mobilities it gave 0.7 to 3.2 times the measured value, and typically 1.7 times."}, "notes": ["The conductivity mass is the harmonic mean over three axes.", "Values without an axis are means over directions.", "The acoustic phonons' share is that of the resistivity's mean over directions, on the coarser mesh of wavevectors.", "The remaining notes are on the crystal's structure and ground state.", "r²SCAN puts Cu's and Ag's filled d levels too high, so such a compound's gap is typically 0.6 to 1.1 eV too narrow, and can close."], "structure": {"cell": {"a": 5.595, "c": 11.046}, "sites": [["Cu", "4a", 0, 0, 0], ["Al", "4b", 0, 0, 0.5], ["Se", "8d", 0.2526, 0.25, 0.125]], "relaxed_in": "r²SCAN", "starting_structure": "a measured one from the Crystallography Open Database"}, "values": {"drift_mobility_300K_cm2_per_V_s": 110, "drift_mobility_by_axis_300K_cm2_per_V_s": {"a": 86, "c": 160}, "weighted_mobility_300K_cm2_per_V_s": 76, "diffusion_coefficient_300K_cm2_per_s": 2.8, "momentum_relaxation_time_300K_fs": 53, "acoustic_branches_share_of_resistance_to_nearest_5_percent": 0, "conductivity_mass_300K_in_electron_masses": 0.83, "conductivity_mass_by_axis_300K_in_electron_masses": {"a": 1.1, "c": 0.57}, "density_of_states_mass_of_all_valleys_300K_in_electron_masses": 0.78, "effective_density_of_states_300K_1e19_per_cm3": 1.7, "modelled_seebeck_coefficient_at_1e18_per_cm3_300K_microvolt_per_K": 430, "modelled_highest_power_factor_300K_microwatt_per_cm_K2": 11, "electronic_permittivity": 6.5, "static_permittivity": 8.4, "highest_phonon_energy_meV": 48}, "ground_state": {"method": "r²SCAN", "program": "our DFT code", "energy_above_hull_meV_per_atom": 0, "magnetic_order": "none"}, "notes_on_the_results": {"notes": ["The holes lie in one valley at Γ.", "The permittivities are PBEsol's, with its gap widened by 1.38 eV, as much as HSE06 widens it between PBEsol's edges. 1/ε∞ − 1/ε₀, together with the polar phonons' energy, sets how strongly those of long wavelength scatter. At shorter wavelengths the scattering keeps more of PBEsol's own screening.", "The Seebeck coefficient and the power factor are from a model with these carriers alone, in which the conductivity is a power of the energy, fitted to the Boltzmann equation's solution. The power factor is the highest within the doping that the model covers, at about 3 × 10¹⁹ per cm³. The model leaves out scattering by dopants, screening by their carriers, and phonon drag. In our tests on 19 samples of seven crystals, within the doping that it covers, it gave 0.3 to 1.4 times the measured Seebeck coefficients, and typically 0.8 times. It gave 1.2 to 6 times four measured power factors. With a third as many wavevectors the power factor is 16% higher.", "With PBEsol's own bands (conductivity mass 0.97 mₑ) and electronic permittivity (8.3), the mobility would be about 1.1 times as high. With a third as many wavevectors for the carriers, the mobility changes by under 2%. That is for the mean. The coarser mesh gives 91 in the basal plane and 150 along c."]}, "run_times": {"this_property": ["ABINIT, PBEsol search for band valleys with its ground state (8 atoms, bands with spin–orbit coupling): 31 min on 32 vCPUs (Intel Xeon).", "ABINIT, PBEsol DFPT electron–phonon coupling with its ground state and iterative Boltzmann mobilities (8 atoms, 3×3×3 q-mesh, k-meshes up to 26×26×26 near the band edge, bands with spin–orbit coupling): 3.3 h on 60 vCPUs (Intel Xeon)."]}}